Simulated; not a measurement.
{"formula": "MgGeO3", "space_group": "Pbca", "property": "electronic permittivity and Born charges", "method": {"name": "HSE06 perturbation theory, with the ions held, on the structure from r²SCAN", "program": "dft", "known_error": "In our tests of HSE06 on 19 crystals without moments, the electronic permittivity was typically 2% from the measured one, and at worst 35% too low."}, "notes": ["The indices and the reflectance, at normal incidence, hold well below the gap and above the vibrations, and the polarisability is by Clausius and Mossotti's relation. A single permittivity is a mean over directions, and the single index and the reflectance follow from the mean electronic permittivity. The principal indices are listed lowest first, and the birefringence is their spread.", "Tensors have x along a and y in the plane of a and b, and a Born tensor is that of the atom at its site's listed position, with a row for each direction of the field. An element's sites are numbered in the structure's order.", "The structure's stability wasn't tested in HSE06.", "The remaining notes are on the crystal's structure and ground state.", "A real form can lie above another if it is made at high pressure or temperature. DFT can also misrank two forms, as r²SCAN puts rutile above anatase, and hcp Co above bcc.", "The gap in r²SCAN is typically 20 to 30% too narrow, by our tests."], "caution": "The crystal's structure or ground state is in some doubt; see the notes after the results.", "structure": {"cell": {"a": 5.344, "b": 18.852, "c": 8.947}, "sites": [["Mg", "8c", 0.1506, 0.1233, 0.1569], ["Mg", "8c", 0.1583, 0.1222, 0.5115], ["Ge", "8c", 0.0406, 0.7293, 0.6547], ["Ge", "8c", 0.1939, 0.0278, 0.8398], ["O", "8c", 0.0195, 0.6791, 0.1596], ["O", "8c", 0.0335, 0.6871, 0.4853], ["O", "8c", 0.1283, 0.5557, 0.678], ["O", "8c", 0.1616, 0.1931, 0.7085], ["O", "8c", 0.1696, 0.5696, 0.988], ["O", "8c", 0.184, 0.5647, 0.3379]], "relaxed_in": "r²SCAN", "starting_structure": "a calculated one from the Materials Project"}, "values": {"electronic_permittivity": 2.99, "refractive_index": 1.73, "principal_refractive_indices": [1.721, 1.732, 1.737], "birefringence": 0.016, "reflectance_below_the_gap": 0.071, "electronic_polarisability_Å3_per_formula_unit": 5.37, "electronic_permittivity_tensor": [[3.02, 0, 0], [0, 3.0, 0], [0, 0, 2.96]], "born_charges_e": [{"site": "Mg1", "mean": 2.23, "tensor": [[2.05, 0, 0.02], [0.02, 2.32, 0.01], [0.03, -0.04, 2.31]]}, {"site": "Mg2", "mean": 2.2, "tensor": [[2.1, 0, 0.18], [0.02, 2.33, 0.02], [0.1, 0.01, 2.15]]}, {"site": "Ge1", "mean": 3.22, "tensor": [[3.45, -0.01, -0.33], [-0.05, 3.02, 0.16], [0.04, -0.18, 3.17]]}, {"site": "Ge2", "mean": 3.2, "tensor": [[3.55, 0.03, -0.39], [0.08, 3.03, 0.1], [0.16, -0.17, 3.01]]}, {"site": "O1", "mean": -1.82, "tensor": [[-1.58, -0.01, 0.02], [-0.04, -2.24, 0.02], [-0.02, -0.11, -1.63]]}, {"site": "O2", "mean": -1.75, "tensor": [[-1.56, 0, -0.14], [0.02, -1.69, -0.35], [-0.12, -0.36, -2.0]]}, {"site": "O3", "mean": -1.86, "tensor": [[-2.43, -0.15, -0.46], [-0.15, -1.4, 0.2], [-0.51, 0.15, -1.75]]}, {"site": "O4", "mean": -1.85, "tensor": [[-2.3, 0, 0.75], [-0.03, -1.47, -0.22], [0.6, -0.15, -1.77]]}, {"site": "O5", "mean": -1.72, "tensor": [[-1.71, 0.16, 0], [0.2, -1.59, -0.34], [0.21, -0.34, -1.86]]}, {"site": "O6", "mean": -1.84, "tensor": [[-1.57, 0, 0.07], [0.04, -2.3, 0.01], [0, -0.15, -1.63]]}]}, "measured": ["Measured on MgGeO3 (phase not stated): refractive index 1.759 (at 589 nm, greatest principal value).", "Measured on MgGeO3 (phase not stated): refractive index 1.755 (at 589 nm, middle principal value)."], "ground_state": {"method": "r²SCAN", "program": "dft", "energy_above_hull_meV_per_atom": 6, "magnetic_order": "none"}, "notes_on_the_results": {"notes": ["The remaining notes are on the crystal's structure and ground state.", "The crystal lies 6 meV per atom above another structure of this formula, a measured one (COD 9000963) in space group C2/c."]}, "run_times": {"this_property": ["HSE06 single point (80 atoms, 6 k-points): 43 s on 16 vCPUs (AMD EPYC).", "HSE06 DFPT permittivity and Born charges with their ground state (80 atoms, 6 k-points, further k-points of its own for the field's response): 5.7 min on 32 vCPUs (AMD EPYC).", "Together these used 3.2 vCPU-hours."]}}